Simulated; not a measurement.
{"formula": "AgPdCl4", "space_group": "P-1", "property": "band gap", "method": {"name": "HSE06, without phonons or spin–orbit coupling", "program": "dft", "known_error": "We have no test on such magnets, and in our tests on 44 magnetic insulators of 3d metals HSE06 missed the measured gap by 0.7 eV on average."}, "notes": ["Whether the gap is direct is judged in the zone of the magnetic cell, which is twice as large as the crystal's primitive cell and folds its bands.", "The remaining notes are on the crystal's structure and ground state.", "r²SCAN+rVV10 can choose the wrong magnetic order, or give one to a crystal that really has none."], "caution": "The crystal's structure or ground state is in some doubt; see the notes after the results.", "values": {"band_gap_eV": 1.25, "gap_type": "indirect", "least_direct_gap_eV": 1.35, "sizes_of_the_largest_moments_within_atomic_spheres_μB": {"Ag": 0.39, "Cl": 0.12}}, "structure": {"cell": {"a": 3.873, "b": 7.83, "c": 9.462, "alpha": 79.92, "beta": 83.92, "gamma": 79.96}, "sites": [["Ag", "2i", 0.0877, 0.2661, 0.2457], ["Pd", "1a", 0, 0, 0], ["Pd", "1h", 0.5, 0.5, 0.5], ["Cl", "2i", 0.2611, 0.7193, 0.9648], ["Cl", "2i", 0.1941, 0.4369, 0.7198], ["Cl", "2i", 0.2072, 0.9508, 0.2251], ["Cl", "2i", 0.4448, 0.2261, 0.4541]], "relaxed_in": "r²SCAN+rVV10", "starting_structure": "a calculated one from the Alexandria database"}, "ground_state": {"method": "r²SCAN+rVV10", "program": "dft", "energy_above_hull_meV_per_atom": 50, "band_gap_eV": 0.28, "magnetic_order": "antiferromagnetic"}, "notes_on_the_results": {"notes": ["The remaining notes are on the crystal's structure and ground state.", "The crystal's relaxation moved far from the starting structure."]}, "run_times": {"this_property": ["HSE06 single point with band energies, 2 runs (24 atoms, 18 k-points, spin-polarised): 45 s (bands at 7 k-points) and 2.1 min (bands at 9 k-points) on 32 vCPUs."]}}